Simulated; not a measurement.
{"formula": "HgVCl2", "space_group": "P-3m1", "property": "magnetic ground state among collinear orders", "method": {"name": "r²SCAN+U+rVV10 (U = 1 eV on V)", "program": "dft", "known_error": "On oxides and halides with a U in our tests, it told rightly whether a magnet has a net moment or is an antiferromagnet in 158 of 184, missed measured ordered moments by 0.3 μB on average, and gave an order to 10 of 11 that really have none. Its competing phases and elements may have used any of our builds. Put on one zero, their energies agreed within 0.13 meV per atom in nine of ten, but about one magnetic run in fifty ended in another state."}, "notes": ["The moments are spins alone, and a site's is that within a sphere whose radius is about 0.4 of its atom's shortest bond.", "The values with spin–orbit coupling rest on a further run, with no atom moved and the spins started along c. All the others leave it out.", "In our tests on five chlorides and bromides, the gap in r²SCAN with a U was up to 1.5 eV too narrow.", "With spin–orbit coupling a gap in r²SCAN+U+rVV10 is usually too narrow, so it needn't be nearer the real one than the gap without."], "caution": "Some of these results are doubtful; see the notes after them.", "structure": {"cell": {"a": 3.535, "c": 9.086}, "sites": [["Hg", "1a", 0, 0, 0], ["V", "1b", 0, 0, 0.5], ["Cl", "2d", "1/3", "2/3", 0.3445]], "relaxed_in": "r²SCAN+U+rVV10 (U = 1 eV on V)", "starting_structure": "a calculated one from the Alexandria database"}, "values": {"magnetic_order": "antiferromagnetic", "kind_of_order_is_decided_in_this_method": true, "net_moment_μB_per_formula_unit": 0.0, "site_moments_μB": {"V": [2.46, -2.46]}, "with_spin_orbit": {"sizes_of_spin_moments_μB": {"V": 2.46}}, "without_it_on_the_same_k_points": {"sizes_of_spin_moments_μB": {"V": 2.46}}, "list_of_orders": [{"order": "the ground state's order (spins opposed in 2/3 of the V–V pairs at 3.59 Å, 1/3 at 6.22 Å and all at 8.99 Å)", "energy_meV_per_magnetic_atom": -35}, {"order": "spins opposed in 2/3 of the V–V pairs at 3.59 Å, 1/3 at 6.22 Å and half at 8.99 Å", "energy_meV_per_magnetic_atom": -35}, {"order": "spins opposed in 2/3 of the V–V pairs at 3.59 Å, 1/3 at 6.22 Å and none at 8.99 Å", "energy_meV_per_magnetic_atom": -35}, {"order": "spins opposed in 2/3 of the V–V pairs at 3.59 Å, 2/3 at 6.22 Å and none at 8.99 Å", "energy_meV_per_magnetic_atom": -35}, {"order": "parallel spins", "energy_meV_per_magnetic_atom": 0}]}, "ground_state": {"method": "r²SCAN+U+rVV10", "program": "dft", "energy_above_hull_meV_per_atom": 61}, "notes_on_the_results": {"notes": ["By their coarse meshes of k-points, the list's energies can be several meV off.", "Spins are opposed in 2/3 of the V–V pairs at 3.54 Å.", "This is the lowest state found from 13 collinear starts. The list's distances and energies, per V, are from rougher runs with fewer k-points, on the structure relaxed from parallel spins. With the two compared states relaxed and with the full k-points, this state lies 50 meV per V below parallel spins. The list leaves out further states, from −35 up.", "By our own fit to the orders' energies, the V–V pairs at 3.59 Å favour opposed spins, yet this order has 1/3 of them parallel. So a non-collinear order, which this search leaves out, is likely to be lower on the undistorted crystal, although this order's distortion can make up for that.", "In its magnetic order, a distortion strains the crystal by up to 0.6% and shifts atoms by up to 0.04 Å, which is averaged out in the structure that is given."]}}